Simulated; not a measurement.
{"formula": "CmWN3", "space_group": "Ama2", "property": "refractive index and optical absorption", "method": {"name": "r²SCAN by independent particles, moved to HSE06's gap, without excitons, local fields, phonons or spin–orbit coupling", "program": "dft", "known_error": "We have no test on magnets, and in our tests on 54 other crystals with direct gaps over 1.2 eV, it missed the refractive index measured below the gap by 3% on average."}, "notes": ["In a magnet one shift for all transitions is crude, and those within an ion's own shell, which colour many such crystals, are missing. If p, d or f levels of Cm and W form a band edge, spin–orbit coupling mixes them, which can brighten a weak or forbidden transition, though not one that parity forbids, and can shrink the spread between polarisations. r²SCAN misplaces the f levels of Cm, so the transitions from or to them are unreliable.", "Spin–orbit coupling, which is left out, narrows the band gap by an estimated 0.20 eV, and may move the onsets by as much.", "The onsets share the error of HSE06's gap. We have no test on such magnets, and in our tests on four magnetic dioxides of actinides HSE06 missed the measured gap by 0.3 eV on average.", "The remaining notes are on the crystal's structure and ground state.", "Nearly all the compounds of Cm from which the hull is built are copies of like elements' compounds, so a missing competing phase is likelier than usual.", "The gap in r²SCAN is typically 20 to 30% too narrow, by our tests.", "With spin–orbit coupling a gap in r²SCAN is usually too narrow, so it needn't be nearer the real one than the gap without.", "r²SCAN can choose the wrong magnetic order, or give one to a crystal that really has none."], "caution": "Some of these results are doubtful; see the notes after them.", "values": {"refractive_index_at_long_wavelengths": 2.69, "electronic_permittivity": 7.23, "refractive_index_at_589_nm": 2.89, "refractive_index_at_589_nm_by_polarisation": {"along a": 2.94, "along b": 2.79, "along c": 2.94}, "birefringence_at_long_wavelengths": 0.121, "birefringence_at_589_nm": 0.141, "abbe_number": null, "onset_of_direct_absorption_at_1_per_μm_eV": 2.73, "onset_above_band_gap_eV": 0.34, "onset_of_direct_absorption_at_10_per_μm_eV": 3.23, "direct_absorption_at_589_nm_per_μm": 0, "efficiency_of_an_ideal_solar_cell_0.5_μm_thick_by_direct_absorption_percent": 9.0}, "structure": {"cell": {"a": 3.812, "b": 14.601, "c": 5.585}, "sites": [["Cm", "4b", 0.25, 0.1717, 0], ["W", "4b", 0.25, 0.4128, 0.0426], ["N", "4b", 0.25, 0.0548, 0.6197], ["N", "4b", 0.25, 0.3068, 0.2268], ["N", "4b", 0.25, 0.3786, 0.7332]], "relaxed_in": "r²SCAN", "starting_structure": "a guess, made by putting other elements into another crystal's structure, with its cell estimated from like compounds, by learned potentials and a fit to DFT's volumes"}, "ground_state": {"method": "r²SCAN", "program": "dft", "energy_above_hull_meV_per_atom": 19, "magnetic_order": "antiferromagnetic"}, "notes_on_the_results": {"notes": ["Every transition is moved up by 0.82 eV, which makes the least direct gap 2.44 eV, as in HSE06. The band gap in HSE06 is 2.39 eV, and without phonons nothing is absorbed between the two.", "The transition across r²SCAN's least direct gap is weak: its Kane energy 2|p|²/m is 0.09 eV, as a mean over polarisations (0.28 along a, 0.00 along b and 0.00 along c). The first transition at that point whose mean Kane energy is 1 eV or more lies 1.64 eV higher.", "Some polarisation reaches 1 per μm at 2.51 eV, and at 3.04 eV all of them do, a spread of 0.53 eV. By axis, it is first reached at 2.51 eV along a, 2.94 eV along b and 3.04 eV along c.", "Up to 9 eV, the mean ε₂, smoothed by 0.1 eV, has peaks of 5.9 at 3.5 eV, 8.1 at 4.8 eV and 7.5 at 6.6 eV.", "The mean index rises by 0.2109 from 656 to 486 nm, for an Abbe number of 9.0, which doesn't count, since the crystal absorbs at or near those wavelengths.", "Sunlight (AM1.5G) offers 7.7 mA/cm² above the band gap of 2.39 eV, of which a film 500 nm thick on a mirror, with no reflection at its front, absorbs 4.7. With only the radiative loss of a perfect absorber with that gap, a film's efficiency would be 9.0%.", "The order of its spins splits polarisations that the given structure makes alike, so the spread of the onsets is unsure, and the birefringence may owe something to that order.", "The remaining notes are on the crystal's structure and ground state.", "The crystal lies 19 meV per atom above another structure of this formula, one built by analogy with a form of YWN₃, in space group C2/c."]}, "run_times": {"this_property": ["HSE06 single point with band energies (20 atoms, 36 k-points, bands at 5 k-points, spin-polarised): 7.6 min on 16 vCPUs (Intel Xeon).", "r²SCAN single point with independent-particle optics, 2 runs (20 atoms, 120 k-points, spin-polarised): 61 s (1 k-point for the optics, 98 empty bands) and 27 min (133 empty bands, k·p interpolation between the k-points) on 16 vCPUs (Intel Xeon).", "Together these used 9.5 vCPU-hours."]}}